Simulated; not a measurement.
{"material": "amorphous SiO₂/largely crystalline HfO₂ with an oxide layer of 75% Ti and 25% Ho", "family": "dipole layers between amorphous silica and largely crystalline hafnia", "design": {"dopant": "Ho", "codopant": "Ti", "share": 75}, "added_cations_1e14_per_cm2": {"Ho": 1.81, "Ti": 5.44}, "method": "Learned potentials made this structure. NEP89 quenched the two films, and PET-MAD relaxed them, and then, with every mass set to 25 u, melted the middle of the stack at 5000 K, held it at 3200 K for 4.5 ps, cooled it to 1400 K in 9 ps and then to 100 K, and relaxed it. r²SCAN in our DFT code at 500 eV (PAW, Γ point, dipole correction) then relaxed it for up to 12 steps, towards 0.12 eV/Å. Atoms tagged 0 stayed where the potentials put them, and those tagged 2 moved as one body. The undoped stacks' and crystalline oxides' values were calculated beforehand in our DFT code, with the same PAW files. A threshold shift is the vacuum step of a blank, which is the same stack with a layer of HfO₂, less this stack's. The learned potential is poor for open 4f shells, so it melted Y in place of Ho, and only the DFT relaxation tells the two apart. There Ho is trivalent, with its 4f electrons held in the core, so their levels are left out of the gap.", "check_against_measurements": "This method missed its check: for six elements, differences between mean shifts were 0.32 V off, where 0.25 was allowed and predicting no change gives 0.44. That supports a large change's direction, and not its size. The other quantities are unchecked. No measured shift was compared for Ho. Measured with Ti alone, in other stacks: about +0.25 V for 1 nm of its oxide (Maeng et al., Applied Physics Letters 96, 082905, 2010).", "limits": "There is no silicon channel, gate metal or fixed charge, and the layer was put at the interface by hand. The potentials have no explicit long-range electrostatics. PET-MAD's energies favour large dipoles more than r²SCAN's do, so it probably exaggerates differences between layers. The slab's free faces can set its gap. The melt's height is fixed by an assumed volume for each oxide, which the added thickness mostly repeats.", "note": "This is one small glass. Its step scatters from glass to glass by 0.6 to 1.2 V, depending on the layer, so only the mean of many is a prediction. A state's shares are as our DFT code divides it among the atoms, and another division would give other shares.", "caution": "Some of these results are doubtful; see the notes after them.", "zero_of_the_shifts": "The blank only adds HfO₂ to HfO₂, which should shift nothing, yet its vacuum step lies 0.26 ± 0.05 V from that of the stack with no layer, for an unknown cause. So the zero of these shifts is unsure by about that much, and those from the blank were mostly more negative than the measured ones. This layer's mean shift is negative from the blank and positive from the stack with no layer, so the calculation doesn't show which way it moves a threshold.", "threshold_shift_of_all_cells_V": {"mean": -0.212, "standard_error": 0.063, "cells": 127, "mean_from_the_stack_with_no_layer": 0.057}, "r2SCAN": {"vacuum_step_hafnia_less_silica_eV": -1.332, "slab_gap_eV": 2.95, "highest_filled_state_shares": {"O": 0.94, "Si": 0.0, "Hf": 0.04, "Ti": 0.01, "Ho": 0.01}, "lowest_empty_state_shares": {"O": 0.19, "Si": 0.01, "Hf": 0.02, "Ti": 0.78, "Ho": 0.0}, "threshold_shift_V": 0.161, "largest_force_left_eV_per_angstrom": 1.013, "dopants": {"Ho": {"effective_coordination_number": 5.86, "oxygen_bond_angstrom": 2.259, "share_of_its_oxygens_on_Si": 0.08, "share_of_its_oxygens_on_Hf": 0.67}, "Ti": {"effective_coordination_number": 4.91, "oxygen_bond_angstrom": 1.914, "share_of_its_oxygens_on_Si": 0.28, "share_of_its_oxygens_on_Hf": 0.68}}, "Si_O_Si_bridges": 43, "oxygens_on_one_Si": 10, "O_O_bonds": 0}, "structure_from_the_learned_potentials": {"cell_angstrom": [10.5, 10.5, 29.0], "elements": "O O O O O Si Si O O O O O O O Si O O Si O O O Si Si Si Si O O Si O O O Si O Si O O O O O O O Si O O O Si O Si O O Si Si O O Si O Si O O Si Si O O O Si O Si O O Si O Si Hf Hf Hf Hf Hf O O O O Hf O O Hf O Hf Hf Hf O O O O Hf O Hf O O O O O O O O O O O O O O O Hf Hf O Hf O Hf O O O Hf O Hf O O O O Hf O Hf O Hf Hf Hf O O O O O O O O O Hf O O O O Ti O O O Ti Ti O O Ti O Ti O O Ho Ho O Ti O O", "tags": "11101111001111100001111010001011000001101101100001000001001011000110000121212121212221212211122211122221221121121221221211112211111121221221221111111111111111111111111", "positions_angstrom": [[3.614, 9.107, 13.004], [2.596, 8.658, 10.736], [2.19, 4.914, 10.061], [6.349, 4.383, 5.762], [7.122, 8.804, 9.487], [3.654, 7.997, 11.771], [2.175, 5.251, 11.635], [5.169, 7.72, 11.285], [3.03, 7.819, 6.115], [0.044, 4.913, 8.493], [10.265, 0.375, 9.863], [7.74, 3.821, 12.392], [8.216, 9.222, 12.122], [5.677, 5.056, 11.343], [2.912, 0.069, 13.153], [4.617, 9.996, 6.283], [5.6, 1.878, 5.769], [1.66, 4.864, 8.549], [2.139, 3.711, 7.517], [1.32, 0.066, 13.302], [7.658, 6.901, 11.217], [6.394, 3.581, 11.577], [2.507, 9.321, 9.279], [7.954, 4.515, 6.027], [6.136, 6.482, 10.779], [3.749, 8.804, 8.464], [10.024, 2.492, 7.448], [2.183, 3.877, 5.896], [6.487, 2.85, 10.091], [4.959, 3.397, 7.842], [8.216, 7.902, 14.634], [10.289, 1.83, 10.547], [3.728, 3.622, 5.466], [8.817, 10.15, 6.163], [9.662, 0.844, 5.431], [1.021, 2.878, 5.301], [1.15, 9.013, 8.461], [2.717, 3.937, 12.378], [6.19, 6.422, 9.159], [2.187, 6.271, 7.954], [9.873, 1.677, 12.107], [2.767, 1.599, 10.441], [5.723, 0.973, 8.241], [9.587, 8.409, 9.947], [2.612, 0.406, 9.395], [6.803, 7.678, 8.314], [1.872, 5.429, 5.488], [10.202, 9.527, 8.945], [5.679, 7.827, 7.145], [3.242, 1.06, 11.907], [5.149, 3.364, 6.214], [10.038, 2.383, 5.82], [9.385, 9.998, 7.664], [8.171, 4.303, 7.642], [5.798, 0.552, 6.659], [3.988, 2.46, 9.912], [9.48, 3.697, 8.39], [8.848, 3.365, 5.281], [10.374, 8.188, 13.207], [4.233, 8.568, 6.95], [8.159, 8.375, 10.726], [9.362, 2.959, 9.832], [7.244, 10.468, 6.28], [8.555, 5.945, 5.51], [9.135, 7.288, 6.23], [1.34, 2.346, 10.504], [5.345, 2.38, 9.033], [8.223, 7.359, 7.588], [0.26, 7.228, 6.407], [1.817, 6.752, 6.443], [8.934, 8.699, 5.428], [8.931, 8.86, 13.568], [0.928, 1.322, 23.283], [9.423, 4.855, 19.267], [3.522, 3.072, 22.198], [1.882, 6.604, 18.875], [8.77, 6.572, 22.175], [5.833, 6.507, 19.151], [2.406, 4.82, 21.903], [0.322, 7.913, 18.83], [7.651, 4.823, 21.89], [3.745, 5.856, 15.706], [4.893, 3.076, 23.672], [7.335, 10.066, 23.708], [6.187, 1.32, 23.294], [4.62, 4.426, 14.719], [3.523, 6.574, 22.196], [9.85, 1.25, 19.456], [8.768, 10.072, 22.174], [2.079, 3.069, 23.719], [7.762, 1.448, 18.407], [3.478, 6.416, 20.091], [0.954, 4.764, 19.084], [6.188, 4.822, 23.292], [10.137, 3.071, 23.65], [0.932, 4.819, 23.285], [3.446, 1.055, 14.405], [0.127, 7.848, 16.017], [5.112, 1.526, 18.262], [4.932, 1.328, 21.713], [4.933, 8.322, 21.711], [7.336, 6.572, 23.706], [2.078, 6.572, 23.712], [1.211, 0.593, 19.214], [7.652, 8.321, 21.887], [10.179, 1.325, 21.693], [9.156, 3.047, 20.105], [5.279, 4.389, 17.583], [10.18, 8.326, 21.695], [8.784, 6.606, 20.023], [2.042, 3.311, 15.272], [6.189, 8.319, 23.29], [3.096, 1.372, 18.995], [7.336, 3.073, 23.708], [0.931, 8.323, 23.283], [3.039, 8.178, 18.265], [3.521, 10.075, 22.195], [4.892, 10.075, 23.667], [2.33, 6.656, 14.605], [2.077, 10.072, 23.716], [0.988, 4.074, 16.979], [7.699, 4.521, 18.199], [8.85, 8.422, 19.071], [8.012, 7.458, 17.499], [10.138, 6.573, 23.649], [4.892, 6.573, 23.671], [3.534, 3.142, 20.029], [4.734, 8.242, 19.474], [2.439, 5.565, 17.209], [3.842, 3.034, 13.622], [6.268, 3.108, 19.813], [4.966, 4.588, 19.636], [8.769, 3.073, 22.175], [6.168, 0.84, 19.73], [2.404, 1.324, 21.9], [10.18, 4.82, 21.697], [5.16, 6.958, 16.484], [2.407, 8.326, 21.902], [4.93, 4.826, 21.712], [8.778, 10.167, 20.132], [10.136, 10.078, 23.649], [7.651, 1.321, 21.897], [4.031, 10.229, 20.017], [9.035, 1.311, 16.492], [7.442, 5.588, 15.787], [9.541, 10.175, 17.714], [0.749, 5.665, 12.266], [6.422, 9.348, 19.234], [6.573, 6.102, 17.284], [2.981, 0.28, 17.167], [9.694, 2.435, 14.804], [10.091, 2.535, 17.64], [10.328, 1.058, 13.733], [2.334, 1.531, 16.015], [0.725, 0.718, 15.831], [7.422, 2.552, 16.104], [6.688, 3.042, 17.795], [9.914, 5.599, 14.635], [9.141, 6.877, 15.971], [3.12, 6.512, 12.047], [5.417, 2.714, 12.544], [8.219, 4.066, 14.421], [1.167, 9.437, 17.343], [2.302, 2.64, 17.618], [0.666, 6.655, 13.811], [9.93, 5.372, 17.238], [9.074, 10.355, 14.329]]}, "structure_after_r2SCAN": {"cell_angstrom": [10.5, 10.5, 29.0], "elements": "O O O O O Si Si O O O O O O O Si O O Si O O O Si Si Si Si O O Si O O O Si O Si O O O O O O O Si O O O Si O Si O O Si Si O O Si O Si O O Si Si O O O Si O Si O O Si O Si Hf Hf Hf Hf Hf O O O O Hf O O Hf O Hf Hf Hf O O O O Hf O Hf O O O O O O O O O O O O O O O Hf Hf O Hf O Hf O O O Hf O Hf O O O O Hf O Hf O Hf Hf Hf O O O O O O O O O Hf O O O O Ti O O O Ti Ti O O Ti O Ti O O Ho Ho O Ti O O", "tags": "11101111001111100001111010001011000001101101100001000001001011000110000121212121212221212211122211122221221121121221221211112211111121221221221111111111111111111111111", "positions_angstrom": [[3.676, 8.974, 12.764], [2.529, 8.132, 10.622], [2.136, 4.933, 10.088], [6.349, 4.383, 5.762], [7.044, 8.837, 9.427], [3.635, 7.703, 11.713], [2.031, 5.177, 11.692], [5.141, 7.502, 11.216], [3.03, 7.819, 6.115], [0.044, 4.913, 8.493], [10.178, 0.363, 9.874], [7.656, 3.362, 12.466], [7.911, 9.35, 11.937], [5.834, 4.954, 11.354], [3.02, -0.104, 13.122], [4.617, 9.996, 6.283], [5.6, 1.878, 5.769], [1.66, 4.864, 8.549], [2.139, 3.711, 7.517], [1.453, -0.244, 13.505], [7.694, 6.914, 11.157], [6.296, 3.409, 11.669], [2.484, 9.081, 9.35], [7.954, 4.515, 6.027], [6.21, 6.365, 10.738], [3.749, 8.804, 8.464], [10.024, 2.492, 7.448], [2.183, 3.877, 5.896], [6.332, 2.699, 10.18], [4.959, 3.397, 7.842], [7.588, 7.976, 14.352], [10.258, 1.819, 10.539], [3.728, 3.622, 5.466], [8.817, 10.15, 6.163], [9.662, 0.844, 5.431], [1.021, 2.878, 5.301], [1.15, 9.013, 8.461], [2.418, 3.778, 12.346], [6.258, 6.364, 9.118], [2.187, 6.271, 7.954], [10.071, 1.586, 12.153], [2.678, 1.522, 10.496], [5.723, 0.973, 8.241], [9.541, 8.416, 9.926], [2.568, 0.083, 9.842], [6.803, 7.678, 8.314], [1.872, 5.429, 5.488], [10.202, 9.527, 8.945], [5.679, 7.827, 7.145], [3.083, 1.158, 12.053], [5.149, 3.364, 6.214], [10.038, 2.383, 5.82], [9.385, 9.998, 7.664], [8.171, 4.303, 7.642], [5.798, 0.552, 6.659], [3.858, 2.309, 9.808], [9.48, 3.697, 8.39], [8.848, 3.365, 5.281], [9.917, 8.146, 13.047], [4.233, 8.568, 6.95], [8.084, 8.409, 10.632], [9.318, 2.956, 9.844], [7.244, 10.468, 6.28], [8.555, 5.945, 5.51], [9.135, 7.288, 6.23], [1.292, 2.302, 10.335], [5.267, 2.335, 9.028], [8.223, 7.359, 7.588], [0.26, 7.228, 6.407], [1.817, 6.752, 6.443], [8.934, 8.699, 5.428], [8.52, 8.906, 13.38], [0.243, 0.17, 22.851], [8.858, 3.614, 18.77], [2.837, 1.92, 21.766], [1.181, 5.495, 18.421], [8.086, 5.42, 21.743], [5.344, 5.363, 19.024], [1.721, 3.669, 21.471], [-0.199, 6.981, 18.438], [6.966, 3.671, 21.459], [2.978, 5.894, 15.743], [4.208, 1.924, 23.24], [6.65, 8.915, 23.276], [5.502, 0.169, 22.863], [3.712, 4.364, 14.801], [2.838, 5.422, 21.764], [9.319, 0.176, 19.056], [8.084, 8.92, 21.742], [1.394, 1.918, 23.288], [7.214, 0.447, 17.933], [2.81, 5.35, 19.575], [0.353, 3.706, 18.622], [5.503, 3.67, 22.86], [9.452, 1.92, 23.218], [0.247, 3.668, 22.853], [3.657, 0.668, 14.423], [-0.65, 7.212, 15.61], [4.598, 0.415, 17.953], [4.247, 0.176, 21.281], [4.248, 7.17, 21.28], [6.651, 5.42, 23.274], [1.393, 5.421, 23.28], [0.676, -0.42, 18.769], [6.967, 7.17, 21.456], [9.494, 0.174, 21.262], [8.447, 1.905, 19.717], [4.697, 3.36, 17.228], [9.495, 7.174, 21.263], [8.272, 5.397, 19.593], [1.457, 2.213, 14.622], [5.504, 7.168, 22.858], [2.614, 0.231, 18.651], [6.651, 1.921, 23.276], [0.246, 7.171, 22.851], [2.351, 6.975, 17.521], [2.836, 8.923, 21.763], [4.207, 8.923, 23.235], [1.734, 6.887, 14.611], [1.392, 8.921, 23.284], [0.335, 2.968, 16.433], [7.111, 3.581, 17.689], [8.422, 7.252, 18.89], [7.466, 6.604, 17.267], [9.453, 5.421, 23.218], [4.207, 5.422, 23.24], [2.921, 2.011, 19.634], [4.108, 7.136, 18.863], [1.664, 4.636, 16.625], [3.458, 2.828, 13.649], [5.721, 2.118, 19.366], [4.325, 3.503, 19.249], [8.084, 1.921, 21.743], [5.882, -0.212, 19.297], [1.719, 0.173, 21.468], [9.495, 3.669, 21.265], [4.639, 6.44, 16.871], [1.722, 7.174, 21.47], [4.245, 3.675, 21.28], [8.075, 9.114, 19.689], [9.451, 8.926, 23.217], [6.966, 0.17, 21.465], [3.109, 8.914, 19.567], [8.552, 0.466, 16.15], [6.705, 5.153, 15.396], [9.041, 9.345, 17.327], [0.627, 5.718, 12.285], [5.684, 8.356, 18.909], [6.086, 5.22, 17.152], [2.543, -0.85, 16.782], [9.535, 2.136, 14.986], [9.56, 1.633, 17.502], [10.517, 0.998, 13.795], [2.092, 0.538, 15.717], [0.293, 0.023, 15.681], [6.944, 1.734, 15.738], [6.023, 2.055, 17.376], [9.078, 5.486, 14.118], [8.2, 6.539, 15.386], [3.142, 6.267, 12.213], [5.185, 2.808, 12.699], [7.902, 3.53, 14.503], [0.601, 8.547, 16.924], [1.968, 1.655, 17.126], [0.091, 6.626, 13.783], [9.342, 4.254, 16.614], [8.845, 10.331, 14.138]]}, "notes_on_the_results": {"known_limit": "Where our DFT code holds a lanthanide's 4f shell in the core, it uses pslibrary's PAW files with an added f projector. That projector was set by agreement with VASP, so a repeat in VASP isn't wholly independent. "}, "run_times": ["melt and quench of 2 cells with the learned potential PET-MAD, 64 runs (167 atoms): 1,998 to 6,622 s each on 4 vCPUs (AMD EPYC, Intel Xeon).", "r²SCAN relaxation in our DFT code, 128 runs (167 atoms): 124 to 1,223 s each on 16 vCPUs (AMD EPYC, Intel Xeon).", "HSE06 single point in our DFT code, 4 runs (167 atoms): 518 to 1,206 s each on 16 vCPUs (AMD EPYC, Intel Xeon)."]}